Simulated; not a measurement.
{"formula": "TiMnGa5", "space_group": "P4/mmm", "property": "plasma frequency and Fermi velocity", "method": {"name": "r²SCAN", "program": "The DFT code and BoltzTraP2 26.3.1", "known_error": "In our tests on 28 metals, its plasma frequencies missed the measured ones by 13% in the median and were mostly too high, most of all in the magnets Fe and FeSn, at 1.7 and 2.6 times the measured."}, "notes": ["BoltzTraP2 interpolated the bands from 624 irreducible k-points. The sums over the Fermi surface are at 300 K, without spin–orbit coupling. The plasma frequency is Drude's, unscreened. All electrons are taken to have one mean free path λ, which isn't calculated. Correlations that make electrons heavier are left out.", "These are the figures of the magnetic order that is given, and can change much with that order.", "The remaining notes are on the crystal's structure and ground state.", "r²SCAN can give a metal moments that are too large, or that the real one lacks, and can choose the wrong order."], "caution": "The crystal's structure or ground state is in some doubt; see the notes after the results.", "values": {"plasma_frequency_eV": 4.01, "rms_fermi_velocity_1e5_m_per_s": 5.01, "resistivity_times_mean_free_path_1e-16_ohm_m2": 16.7, "lowest_plasma_frequency_eV": 2.67, "highest_plasma_frequency_eV": 4.54, "resistivity_times_mean_free_path_along_best_axis_1e-16_ohm_m2": 13.6, "resistivity_times_mean_free_path_along_worst_axis_1e-16_ohm_m2": 30.6}, "structure": {"cell": {"a": 3.977, "c": 6.928}, "sites": [["Ti", "1a", 0, 0, 0], ["Mn", "1b", 0, 0, 0.5], ["Ga", "1c", 0.5, 0.5, 0], ["Ga", "4i", 0, 0.5, 0.2848]], "relaxed_in": "r²SCAN", "starting_structure": "a calculated one from the Alexandria database"}, "ground_state": {"method": "r²SCAN", "program": "dft", "energy_above_hull_meV_per_atom": 63, "magnetic_order": "antiferromagnetic", "kind_of_order_is_decided_in_this_method": false}, "notes_on_the_results": {"notes": ["The plasma frequency is 4.54 eV in the ab plane and 2.67 along c, with a root mean square of 4.01. On their own k-mesh, these sums have 0.38 states per eV and atom at the Fermi level.", "The resistivity times λ is 13.6 × 10⁻¹⁶ Ω m² in the ab plane and 30.6 along c, with a harmonic mean of 16.7.", "The remaining notes are on the crystal's structure and ground state.", "The magnetic order is undecided, since the lowest states are too close to rank with confidence."]}, "run_times": {"this_property": ["r²SCAN single point with band energies, 7 runs (14 atoms, 392 k-points, spin-polarised): from 26 s (bands at 110 k-points) to 67 s (bands at 624 k-points) on 16 vCPUs (AMD EPYC), summing to 5.4 min.", "BoltzTraP2, band interpolation and Boltzmann transport, 4 runs (14 atoms, 12 bands): from 5 s (45 irreducible k-points) to 8 s (624 irreducible k-points) on 4 vCPUs (AMD EPYC), summing to 27 s.", "Together these used 88 vCPU-minutes."]}}